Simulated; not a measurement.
{"formula": "IrAsP", "space_group": "P2_1/c", "property": "Mössbauer parameters", "of": {"nucleus": "193Ir"}, "method": {"name": "r²SCAN", "program": "dft", "known_error": "These runs use's own PAW data, which differ from the ground state's."}, "notes": ["Spin–orbit coupling is left out, which can move the gradients at and beside Ir. In our tests it moved some heavy elements' by next to nothing, and Bi's in Bi₂Se₃ by over half.", "The remaining notes are on the crystal's structure and ground state.", "The crystal lies 77 meV per atom above another structure of this formula, one from Alexandria in space group P2_1/c too but with its atoms arranged differently."], "caution": "The crystal's structure or ground state is in some doubt; see the notes after the results.", "values": {"sites": {"Ir": {"isomer_shift_mm_per_s": 0.09, "quadrupole_splitting_mm_per_s": 3.38, "Vzz_1e21_V_per_m2": 20.6, "asymmetry": 0.65, "Vzz_axis": "at 33° to its shortest bond (to P)"}}}, "structure": {"cell": {"a": 5.921, "b": 5.953, "c": 6.042, "beta": 112.52}, "sites": [["Ir", "4e", 0.2382, 0.0077, 0.2115], ["As", "4e", 0.1676, 0.6247, 0.31], ["P", "4e", 0.3464, 0.1236, 0.6225]], "relaxed_in": "r²SCAN", "starting_structure": "a calculated one from the Open Quantum Materials Database"}, "ground_state": {"method": "r²SCAN", "program": "dft", "energy_above_hull_meV_per_atom": 77, "magnetic_order": "none"}, "notes_on_the_results": {"notes": ["The parameters are for atoms at rest. Velocities are for the γ ray of 73 keV. The splitting has the sign of eQVzz, for the ground level's tabulated quadrupole moment Q of +751 mb (Stone, IAEA, INDC(NDS)-0833, 2021).", "By Löwdin's projections in the DFT code, Ir's d orbitals hold 7.95 electrons, and dxy + dx²−y² − (dxz + dyz)/2 − dz² is +0.08, with z along the axis of Vzz. These counts move charge from anions to cations, so they compare only between sites with like neighbours, and to about 0.03 electron. A positive imbalance makes Vzz more positive, but uneven p orbitals, which aren't counted, often outweigh it.", "The isomer shift is against Ir metal, from the density at the nucleus by a straight line that is fitted to the measured shifts of 7 sites. So few sites make the known error itself unsure, and five of them are complex ions, which we calculated in salts of our own choice.", "The remaining notes are on the crystal's structure and ground state.", "In r²SCAN, a gap as narrow as this crystal's is often half the real one, or less."]}, "run_times": {"this_property": ["r²SCAN single point with electric field gradients (12 atoms, 192 k-points): 40 s on 4 vCPUs (Intel Xeon).", "r²SCAN single point (12 atoms, 192 k-points): 26 s on 4 vCPUs (Intel Xeon).", "Together these used 4.4 vCPU-minutes."]}}